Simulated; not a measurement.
{"formula": "Ba2AgSi", "space_group": "Amm2", "property": "magnetic ground state among collinear orders", "method": {"name": "r²SCAN", "program": "dft", "known_error": "On metals with no moment on V to Ni or in an f shell in our tests, it told rightly whether a magnet has a net moment or is an antiferromagnet in 4 of 7, gave moments to 7 of 18 that have no magnetic order, and made weak magnets' moments several times too large. Its competing phases and elements may have used any of our builds. Put on one zero, their energies agreed within 0.13 meV per atom in nine of ten, but about one magnetic run in fifty ended in another state."}, "notes": ["The moments are spins alone, and a site's is that within a sphere whose radius is about 0.4 of its atom's shortest bond.", "A label such as Ba1 counts that element's sites, in the structure's order.", "The polarisation is averaged over about 0.1 eV."], "caution": "Some of these results are doubtful; see the notes after them.", "structure": {"cell": {"a": 4.735, "b": 5.169, "c": 11.169}, "sites": [["Ba", "2a", 0, 0, 0], ["Ba", "2b", 0.5, 0, 0.2961], ["Ag", "2a", 0, 0, 0.688], ["Si", "2b", 0.5, 0, 0.6025]], "relaxed_in": "r²SCAN", "starting_structure": "a calculated one from the Alexandria database"}, "values": {"magnetic_order": "ferromagnetic", "kind_of_order_is_decided_in_this_method": false, "net_moment_μB_per_formula_unit": 0.72, "magnetisation_T": 0.062, "site_moments_μB": {"Ba1": 0.07, "Ba2": 0.09}, "spin_polarisation_at_fermi_level_percent": 16, "list_of_orders": [{"order": "parallel spins", "energy_meV_per_magnetic_atom": -4.2}, {"order": "no moments", "energy_meV_per_magnetic_atom": 0}]}, "ground_state": {"method": "r²SCAN", "program": "dft", "energy_above_hull_meV_per_atom": 80}, "notes_on_the_results": {"notes": ["By their coarse meshes of k-points, the list's energies can be several meV off.", "The magnetic order is undecided, since a rougher run with opposed spins, which are slight within the atomic spheres, ended near or below parallel spins and wasn't followed up. The values are for the lowest of the other states. DFT often gives a metal weak moments that the real one lacks, so this one's may not be real.", "No state is clearly lower than this one, of those found from seven collinear starts. The list's distances and energies, per Ba, are from rougher runs with fewer k-points, on the structure relaxed from parallel spins. With the two compared states relaxed and with the full k-points, the best other state lies 5.2 meV per Ba higher. Most of the moment lies outside the spheres of the atoms that count as magnetic, so these energies aren't couplings between those atoms' spins. One rougher run, whose opposed spins are slight within the atomic spheres, ended 0.7 meV per Ba below parallel spins, and isn't counted among the other states. So parallel spins may lead by less or not at all."]}}